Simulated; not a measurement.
{"formula": "Pd5GaSe", "space_group": "P4/mmm", "property": "optical response and colour of a metal", "method": {"name": "r²SCAN", "program": "dft", "known_error": "In our tests on 21 metals, its reflectance near 633 nm missed the measured one by 4 percentage points in the median, but by 19 to 28 in copper, TiN and AuAl₂, and in an earlier test by 38 in VN."}, "notes": ["The spectrum is that of independent particles, without local fields or spin–orbit coupling. The free electrons' damping isn't calculated, but taken as 0.1 eV. The transitions between bands are smeared by 0.1 eV, and their lifetimes, which would smooth peaks and dips, are left out.", "A reflectance is a flat surface's at normal incidence, and the colour is that of its mirror reflection in daylight. They and ε are means over polarisations. The film is free-standing and has that mean ε, and the sunlight is AM1.5G. The sphere is far smaller than the wavelength, and a value for a range is a mean over photon energy.", "The lowest plasmon is taken as the first energy at which ε₁ rises through zero with an ε₂ under 2, or under 5 if that zero is sharp."], "values": {"unscreened_plasma_energy_of_free_electrons_eV": 3.33, "polarisation_of_plasmon_and_onset": "none, as they are those of the mean ε", "lowest_plasmon_eV": null, "interband_onset_eV": null, "reflectance_percent": {"450 nm": 58, "550 nm": 60, "633 nm": 65, "650 nm": 67}, "permittivity_at_633_nm": {"ε1": -10, "ε2": 23}, "interband_ε2": {"0.5 eV": 46, "0.75 eV": 37, "1 eV": 47, "1.25 eV": 39, "1.5 eV": 41, "2 eV": 21, "3 eV": 11, "5 eV": 5.8}, "plasmonic_quality_−ε1/ε2_at_633_nm": 0.45, "colour_CIELAB": {"L*": 82, "a*": 3, "b*": 2, "C*": 3}, "sunlight_absorbed_by_an_opaque_piece_percent": 38, "daylight_through_a_10_nm_film_percent": 23, "width_of_hyperbolic_range_eV": 0.0, "absorption_of_a_small_sphere_in_water_um2_per_um3": {"400 to 700 nm": 17, "700 to 1350 nm": 3.3}, "mean_interband_ε2_from_800_to_2500_nm": 42}, "structure": {"cell": {"a": 3.994, "c": 6.945}, "sites": [["Pd", "1a", 0, 0, 0], ["Pd", "4i", 0, 0.5, 0.2666], ["Ga", "1c", 0.5, 0.5, 0], ["Se", "1b", 0, 0, 0.5]], "relaxed_in": "r²SCAN", "starting_structure": "a calculated one from the Alexandria database"}, "ground_state": {"method": "r²SCAN", "program": "dft", "energy_above_hull_meV_per_atom": 23, "magnetic_order": "none"}, "notes_on_the_results": {"notes": ["The free electrons' plasma energy is 3.33 eV (3.3 across c and 3.4 along c). The mean ε₁ first rises through zero at 0.41 eV, but with an ε₂ of 48 that is too damped to count as a plasmon. The mean ε has no plasmon up to 24 eV.", "Up to 8 eV, the mean ε₂ of the transitions between bands has a local peak of 47 at 1.0 eV. It is already over 1 at 0.3 eV, the lowest energy that is looked at, so no onset is given.", "The absorption of a small sphere of it in water has no strong, clear peak between 0.5 and 5 eV, but rises to 62 μm² per μm³ by 5 eV. The sphere's plasmon needs ε₁ near −3.5 and a small ε₂.", "From 6.98 eV to 8 eV, the highest that is looked at, ε₁ is negative for one polarisation and positive for another, and that is the widest of several such stretches. But to count as hyperbolic it has to be larger in size than ε₂ in both, and no such range is 0.05 eV wide. Within that stretch it comes nearest at 7.88 eV, where ε is 0.72 + 4.1i across c and −0.31 + 4.1i along c."]}, "run_times": {"this_property": ["r²SCAN single point with independent-particle optics (7 atoms, 512 k-points, 120 bands, k·p interpolation between the k-points): 1.8 min on 4 vCPUs (AMD EPYC)."]}}